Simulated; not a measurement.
{"formula": "CaO", "space_group": "Fm-3m", "property": "point defect", "of": {"defect": "Na on Ca's site"}, "method": {"name": "HSE06 supercell at one k-point, with the atoms held where r²SCAN left them after a search in PBEsol, and corrected for its size", "program": "VASP 6.6.1, with our DFT code for the band gap and the permittivities, and pydefect 0.10.1 for the correction", "known_error": "Only two deep acceptors' levels were checked, which were 0.06 and 0.13 eV deeper than measured; it binds localised holes less deeply than our study in r²SCAN, by up to 2 eV in the widest gaps."}, "notes": ["Charges from +1 to −1 were calculated, in a supercell of 54 atoms whose images lie 10.2 Å apart. There, at one mean-value k-point, away from Γ, VASP relaxed eight defect structures with PBEsol, and then, with r²SCAN, the best at each charge that the defect held. A relaxation stops, often at its first step in the second functional, once it is predicted to gain under 4 meV more in the first or 8 meV in the second, and that gain is counted. One that runs out of steps may have up to 50 meV left. The size correction (after Kumagai and Oba) uses a static permittivity of 14.0.", "Only the nearest neighbours are listed, so longer bonds may be left out.", "The remaining notes are on the crystal's structure and ground state.", "The gap in r²SCAN is typically 20 to 30% too narrow, by our tests."], "caution": "Some of these results are doubtful; see the notes after them.", "structure": {"cell": {"a": 4.795}, "sites": [["Ca", "4a", 0, 0, 0], ["O", "4b", 0.5, 0.5, 0.5]], "relaxed_in": "r²SCAN", "starting_structure": "a measured one from the Crystallography Open Database"}, "values": {"host_band_gap_eV": 5.31, "stable_charges": [0, -1], "further_charges_may_be_stable": true, "transition_levels": [{"charges": "0/-1", "above_valence_band_eV": null, "below_conduction_band_eV": null}]}, "ground_state": {"method": "r²SCAN", "program": "our DFT code", "energy_above_hull_meV_per_atom": 0, "magnetic_order": "none"}, "notes_on_the_results": {"notes": ["VASP then ran HSE06 on two of the defect's structures and on the perfect cell, with the atoms held. Those are the states that were stable in r²SCAN or might become so, and the hybrid hasn't tested any other charge. The valence-band top is the perfect cell's highest level, moved by r²SCAN's step from its k-point to the true top, and the gap of 5.3 eV is HSE06's by our DFT code.", "As the Fermi level rises through the gap, the defect's charge goes from 0 to −1. (0/−1) isn't settled: at a charge of 0, the study in r²SCAN, with self-interaction taken out, traps its hole, and the hybrid binds it less than that study does, and by under 0.6 eV if at all, on a structure from that study. It isn't known whether the defect can turn positive.", "Counting from the valence-band top, the study from r²SCAN's energies, in the same gap, has (0/−1) at 0.81 eV. That study's energy at a charge of 0 isn't plain r²SCAN's, whose self-interaction tends to spread a carrier. The trapped hole's energy is taken from its orbital, as calculated in the same structure without that carrier.", "At a charge of −1, it has 6 O at 2.48 Å, where Ca had 6 O at 2.40 Å.", "With self-interaction taken out, the study in r²SCAN traps a hole 0.81 eV from the valence-band top, at a charge of 0. Methods can differ by half an eV or more on such a carrier, even on one structure.", "These further numbers aren't settled. A state at a charge of 0 isn't counted, since a carrier is bound less than in r²SCAN with its self-interaction taken out. If it is counted, then by HSE06's own states, at 0 and −1, (0/−1) lies 0.30 eV above the valence-band top.", "No starting structure put a second hole into the first one's distortion, so a state with two may lie lower than any here, which would deepen its level or add one.", "HSE06 often makes so wide a gap too narrow, by a few tenths of an eV or, in the widest, by over 2 eV, so levels may lie further from one edge or both than is given, and one just inside the true gap may be missed."]}, "run_times": {"this_property": ["Our DFT code, r²SCAN single point (2 atoms, 7×7×7 k-mesh): 4 s on 4 vCPUs (Intel Xeon).", "Our DFT code, HSE06 single point (2 atoms, 6×6×6 k-mesh): 2 s on 16 vCPUs (Intel Xeon).", "Our DFT code, r²SCAN single point with band energies (2 atoms, 9×9×9 k-mesh, bands at 4 k-points): 4 s on 4 vCPUs (Intel Xeon).", "Our DFT code, r²SCAN DFPT Γ-point phonons, permittivity and Born charges with their ground state (2 atoms, 7×7×7 k-mesh, 7×7×7 k-mesh for the density and further k-points of its own for the field's response): 7 s on 4 vCPUs (Intel Xeon).", "pydefect, finite-size charge corrections, 11 runs: 2 to 3 s each on 4 vCPUs, summing to 29 s.", "Its runs, timed or not, include those on the perfect crystal, and the semilocal search for the defect's structures."]}}